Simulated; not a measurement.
{"formula": "Rb3TlPu2Te6", "space_group": "C2/m", "property": "orbital make-up of the electronic states", "method": {"name": "r²SCAN+rVV10, with Löwdin's projections of the states", "program": "our DFT code", "known_error": "In our tests on 61 crystals, our DFT code and VASP agreed within 0.05 eV on a centre and 1 point on a share nine times in ten, but another choice of orbitals often changes a share by 10 to 60% of itself, and typically moves a centre by 0.1 eV, or by 0.3 for an early metal's d and 0.7 for a metal's p."}, "notes": ["Our DFT code projects the states on free atoms' orbitals, made orthogonal by Löwdin's method, and our own script averages over energy, so counts and shares are approximate.", "A shell's centre is the mean energy of the middle 80% of its filled states, over all its element's atoms, and its marks are the means around their 10% and 90% points. Its count includes its share of the bonds, so a formally empty shell has one too.", "In reality the 5f states of Pu are much changed by spin–orbit coupling and by correlation, which are left out, so their figures are only a rough guide.", "The shares of the highest filled and the lowest empty state are means over any states that are degenerate with them. Those within 0.3 eV can differ, since a flatter band nearby can outweigh that state.", "The rest of the states lies in shells that aren't named, such as most elements' outer s, or in no orbital, as between the atoms. Most metals' empty p shells aren't projected on, so their neighbours' counts and shares take in part of that weight.", "The d shell of Pu is wide enough to take in part of the neighbours' states, so its weight in the filled states can be too high.", "These states are calculated without spin–orbit coupling, which would split Rb 4p, Te 5p and Tl 6p.", "The remaining notes are on the crystal's structure and ground state.", "A partly filled 5f shell has several states in r²SCAN, and a calculation can end in one that is up to 0.1 eV per atom above the lowest, with another gap and another ranking of the magnetic orders. In our tests, r²SCAN's volumes for metals with moments on plutonium ran from 6% too small to 10% too large.", "The ground state's moments on plutonium are the spins alone, without the orbital moments that spin–orbit coupling brings. The real moments on plutonium, and their order, may be quite different, and in many such metals they vanish.", "r²SCAN+rVV10 can choose the wrong magnetic order, or give one to a crystal that really has none."], "caution": "The crystal's structure or ground state is in some doubt; see the notes after the results.", "structure": {"cell": {"a": 8.031, "b": 13.99, "c": 8.722, "beta": 108.03}, "sites": [["Rb", "2a", 0, 0, 0], ["Rb", "4g", 0, 0.3453, 0], ["Tl", "2d", 0, 0.5, 0.5], ["Pu", "4h", 0, 0.1687, 0.5], ["Te", "4i", 0.2069, 0, 0.6974], ["Te", "8j", 0.2487, 0.3207, 0.7054]], "relaxed_in": "r²SCAN+rVV10", "starting_structure": "a calculated one from the Alexandria database"}, "values": {"filled_shells": {"Rb 4p": {"electrons_per_atom": 6.0, "centre_eV": -11.22, "lower_mark_eV": -11.4, "upper_mark_eV": -10.8}, "Tl 6s": {"electrons_per_atom": 1.9, "centre_eV": -4.12, "lower_mark_eV": -5.6, "upper_mark_eV": -0.2}, "Tl 6p": {"electrons_per_atom": 1.2, "centre_eV": null, "lower_mark_eV": null, "upper_mark_eV": -1.1}, "Pu 6d": {"electrons_per_atom": 2.3, "centre_eV": null, "lower_mark_eV": null, "upper_mark_eV": -0.9}, "Pu 5f": {"electrons_per_atom": 5.2, "centre_eV": -1.47, "lower_mark_eV": -2.0, "upper_mark_eV": -0.5}, "Te 5s": {"electrons_per_atom": 1.7, "centre_eV": -10.06, "lower_mark_eV": -11.0, "upper_mark_eV": -9.2}, "Te 5p": {"electrons_per_atom": 4.5, "centre_eV": -1.59, "lower_mark_eV": -2.8, "upper_mark_eV": -0.6}}, "shares_within_0.3_eV_of_the_valence_band_top_percent": {"Te 5p": 43, "Pu 5f": 26, "Tl 6s": 18, "Pu 6d": 9, "Te 5s": 1, "the rest": 2}, "shares_within_0.3_eV_of_the_conduction_band_bottom_percent": {"Pu 5f": 77, "Te 5p": 18, "Pu 6d": 2, "Tl 6s": 1, "the rest": 1}, "shares_of_the_highest_filled_state_percent": {"Pu 5f": 42, "Te 5p": 33, "Tl 6s": 14, "Pu 6d": 7, "Te 5s": 1, "the rest": 2}, "shares_of_the_lowest_empty_state_percent": {"Pu 5f": 95, "Te 5p": 3, "Pu 6d": 1, "the rest": 1}}, "ground_state": {"method": "r²SCAN+rVV10", "program": "our DFT code", "energy_above_hull_meV_per_atom": 58, "magnetic_order": "antiferromagnetic"}, "notes_on_the_results": {"notes": ["Part of Tl 6p lies far down, among the s bands, which pull its lower mark down to −10.2 eV, and can pull its centre too, which comes out at −3.24 eV, so neither is given as a value.", "Part of Pu 6d lies far down, among the s bands, which pull its lower mark down to −10.1 eV, and can pull its centre too, which comes out at −3.23 eV, so neither is given as a value.", "Energies are from the valence-band top, and states are counted down to −12 eV, or −17 for Rb 4p, Tl 6s, Tl 6p, Pu 6d, Te 5s and Te 5p. A shell may have gaps between its marks, so its centre is a mean and needn't be a level. Weight in a distant band can pull a mark far out, and the centre too.", "The highest energy at which Rb 4p holds most of the states is −11.11 eV, and the next band begins 0.20 eV above that.", "The remaining notes are on the crystal's structure and ground state.", "In its magnetic order, a distortion strains the crystal by up to 0.9% and shifts atoms by up to 0.01 Å, which is averaged out in the structure that is given.", "The ground state's band edges weren't searched for again with spin–orbit coupling, so its gap with that may be too wide.", "In r²SCAN+rVV10, a gap as narrow as this crystal's is often half the real one, or less."]}, "run_times": {"this_property": ["Our DFT code, r²SCAN+rVV10 single point with density of states (24 atoms, 60 k-points, 210-point k-mesh for the density of states, spin-polarised): 23 min on 16 vCPUs (Intel Xeon)."]}}